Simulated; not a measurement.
{"formula": "CaSc2S4", "space_group": "Cmcm", "property": "orbital make-up of the electronic states", "method": {"name": "r²SCAN, with Löwdin's projections of the states", "program": "our DFT code", "known_error": "In our tests on 61 crystals, our DFT code and VASP agreed within 0.05 eV on a centre and 1 point on a share nine times in ten, but another choice of orbitals often changes a share by 10 to 60% of itself, and typically moves a centre by 0.1 eV, or by 0.3 for an early metal's d and 0.7 for a metal's p."}, "notes": ["Our DFT code projects the states on free atoms' orbitals, made orthogonal by Löwdin's method, and our own script averages over energy, so counts and shares are approximate.", "A shell's centre is the mean energy of the middle 80% of its filled states, over all its element's atoms, and its marks are the means around their 10% and 90% points. Its count includes its share of the bonds, so a formally empty shell has one too.", "Energies are from the valence-band top, and states are counted down to −17 eV. A shell may have gaps between its marks, so its centre is a mean and needn't be a level. Weight in a distant band can pull a mark far out, and the centre too.", "The shares of the highest filled and the lowest empty state are means over any states that are degenerate with them. Those within 0.3 eV can differ, since a flatter band nearby can outweigh that state.", "The rest of the states lies in shells that aren't named, such as most elements' outer s, or in no orbital, as between the atoms. Most metals' empty p shells aren't projected on, so their neighbours' counts and shares take in part of that weight.", "The empty d shell of Ca is projected on for the shares, and not for the counts.", "The d shells of Ca and Sc are wide enough to take in part of the neighbours' states, so their weight in the filled states can be too high.", "The remaining notes are on the crystal's structure and ground state.", "The gap in r²SCAN is typically 20 to 30% too narrow, by our tests."], "values": {"filled_shells": {"Sc 3d": {"electrons_per_atom": 1.6, "centre_eV": null, "lower_mark_eV": null, "upper_mark_eV": -1.3}, "S 3p": {"electrons_per_atom": 5.0, "centre_eV": -2.27, "lower_mark_eV": -3.8, "upper_mark_eV": -0.8}}, "shares_within_0.3_eV_of_the_valence_band_top_percent": {"S 3p": 93, "Sc 3d": 4, "Ca 3d": 2, "the rest": 2}, "shares_within_0.3_eV_of_the_conduction_band_bottom_percent": {"Sc 3d": 79, "S 3p": 8, "Ca 3d": 7, "the rest": 6}, "shares_of_the_highest_filled_state_percent": {"S 3p": 97, "Ca 3d": 1, "Sc 3d": 1, "the rest": 2}, "shares_of_the_lowest_empty_state_percent": {"Sc 3d": 78, "Ca 3d": 10, "S 3p": 6, "the rest": 6}}, "structure": {"cell": {"a": 3.73, "b": 12.241, "c": 12.747}, "sites": [["Ca", "4c", 0, 0.1123, 0.25], ["Sc", "8f", 0, 0.3657, 0.069], ["S", "4a", 0, 0, 0], ["S", "4c", 0, 0.4468, 0.25], ["S", "8f", 0, 0.2704, 0.6138]], "relaxed_in": "r²SCAN", "starting_structure": "a calculated one from the Alexandria database"}, "ground_state": {"method": "r²SCAN", "program": "our DFT code", "energy_above_hull_meV_per_atom": 10, "magnetic_order": "none"}, "notes_on_the_results": {"notes": ["Part of Sc 3d lies far down, among the s bands, which pull its lower mark down to −9.3 eV, and can pull its centre too, which comes out at −2.90 eV, so neither is given as a value.", "The remaining notes are on the crystal's structure and ground state.", "The crystal lies 10 meV per atom above another structure of this formula, a measured one (COD 2106988) in space group Pnma."]}, "run_times": {"this_property": ["Our DFT code, r²SCAN single point with density of states, 2 runs (14 atoms, 147 k-points, 1,280-point k-mesh for the density of states): 25 to 34 s each on 16 vCPUs (AMD EPYC).", "Of these, the runs added for the analysis of the shells (methods run: r²SCAN) used 6.7 vCPU-minutes.", "Of these, the runs added for the analysis of the band edges (methods run: r²SCAN) used 9.1 vCPU-minutes.", "A calculation may also rest on runs that weren't added for it."]}}